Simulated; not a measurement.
{"formula": "Y11Si10", "space_group": "I4/mmm", "property": "relaxed structure and formation energy", "method": {"name": "r²SCAN", "program": "dft", "known_error": "On alloys and other crystals with few anions or none in our tests, it missed measured formation enthalpies by 0.05 eV per atom and volumes by 1.5% on average. Its competing phases and elements may have used any of our builds. Put on one zero, their energies agreed within 0.13 meV per atom in nine of ten, but about one magnetic run in fifty ended in another state."}, "notes": ["A learned potential took the relaxation's first steps, and DFT finished it. No distortion of lower symmetry was looked for, except any that an order of spins or orbitals brings, so the crystal may be unstable against one.", "The hull is built from a list of measured and predicted phases of these elements, in the same method. Most of those were relaxed by a learned potential and then loosely by DFT, which in a few left the potential's cell as it was.", "In our tests the cohesive energies of 22 transition metals missed by 0.4 eV per atom on average, and a compound carries its elements' errors in proportion.", "The states at the Fermi level are averaged over about 0.1 eV.", "A label such as Y1 counts that element's sites, in the structure's order.", "The formation energy is relative to hcp Y (ferromagnetic in r²SCAN, unlike the real metal; the moments lower that metal by about 40 meV per Y atom) and diamond Si.", "Our list of phases has no other structure of this formula, so none was compared."], "caution": "Some of these results are doubtful; see the notes after them.", "structure": {"cell": {"a": 10.708, "c": 16.614}, "sites": [["Y", "4e", 0, 0, 0.3406], ["Y", "8h", 0.1846, 0.1846, 0], ["Y", "16n", 0, 0.2535, 0.1902], ["Y", "16n", 0, 0.315, 0.3967], ["Si", "4d", 0, 0.5, 0.25], ["Si", "4e", 0, 0, 0.109], ["Si", "8h", 0.387, 0.387, 0], ["Si", "8i", 0.3792, 0, 0], ["Si", "16m", 0.211, 0.211, 0.3131]], "relaxed_in": "r²SCAN", "before_relaxation": {"source": "a guess, made by putting other elements into another crystal's structure, and relaxing or resizing it with learned potentials", "space_group": "I4/mmm", "cell": {"a": 10.716, "c": 16.554}, "sites": [["Y", "4e", 0, 0, 0.339], ["Y", "8h", 0.1851, 0.1851, 0], ["Y", "16n", 0, 0.2518, 0.188], ["Y", "16n", 0, 0.3167, 0.3965], ["Si", "4d", 0, 0.5, 0.25], ["Si", "4e", 0, 0, 0.1055], ["Si", "8h", 0.387, 0.387, 0], ["Si", "8i", 0.3773, 0, 0], ["Si", "16m", 0.2123, 0.2123, 0.3137]]}}, "values": {"formation_energy_eV_per_atom": -0.835, "energy_above_hull_meV_per_atom": 43, "cohesive_energy_eV_per_atom": 5.22, "band_gap_eV": 0.0, "states_at_fermi_level_per_eV_per_atom": 0.52, "unenhanced_sommerfeld_coefficient_mJ_per_K2_per_mol_of_atoms": 1.23, "density_g_per_cm3": 4.39, "volume_Å3_per_atom": 22.68, "magnetic_order": "ferromagnetic", "kind_of_order_is_decided_in_this_method": false, "net_moment_μB_per_formula_unit": 0.63, "dimensions_of_bonding": 3, "is_polar": false, "nearest_neighbours_Å": {"Si–Si": 2.41, "Y–Si": 2.82}, "neighbours": {"Y1": "9 Si (4 at 3.15, 4 at 3.23 and 1 at 3.85 Å) and 8 Y (4 at 3.50 and 4 at 3.69 Å)", "Y2": "7 Si at 2.87 to 3.49 Å", "Y3": "7 Si at 2.82 to 3.43 Å and 8 Y at 3.49 to 3.84 Å", "Y4": "7 Si at 2.88 to 3.14 Å and 5 Y at 3.43 to 3.60 Å", "Si1": "8 Y (4 at 2.82 and 4 at 3.14 Å) [triangular dodecahedron]", "Si2": "9 Y (4 at 3.03, 4 at 3.33 and 1 at 3.85 Å) and 1 Si at 3.62 Å", "Si3": "2 Si at 2.42 Å (90° apart) and 7 Y (4 at 3.01, 1 at 3.06 and 2 at 3.15 Å)", "Si4": "1 Si at 2.59 Å and 8 Y (2 at 2.87, 4 at 2.92 and 2 at 3.43 Å)", "Si5": "1 Si at 2.41 Å and 8 Y at 2.88 to 3.49 Å [1 more Si at 3.44 Å]"}, "lowest_mixture_of_other_formulas": [{"formula": "YSi", "space_group": "Cmcm", "share_of_atoms": 0.809, "formation_energy_eV_per_atom": -0.9, "structure_is_from": "the Materials Project"}, {"formula": "Y5Si3", "space_group": "P6_3/mcm", "share_of_atoms": 0.191, "formation_energy_eV_per_atom": -0.784, "structure_is_from": "the Materials Project"}], "energy_above_that_mixture_meV_per_atom": 43}, "notes_on_the_results": {"notes": ["The relaxed crystal is itself among the listed phases, one built by analogy with a form of Y₁₁Ge₁₀.", "The magnetic order is undecided, since no order with opposed spins was tried. DFT often gives a metal weak moments that the real one lacks, so this one's may not be real."]}, "run_times": {"relaxation_and_ground_state": ["The learned potential PET-MAD, first guess at the structure, which DFT may not use (42 atoms): 14 s on 4 vCPUs (AMD EPYC).", "r²SCAN single point, 6 runs (42 atoms): from 11 s (75 k-points, light settings) to 56 s (5×5×5 k-mesh, spin-polarised) on 16 vCPUs (AMD EPYC), summing to 2.8 min.", "r²SCAN relaxation (42 atoms, 75 k-points, spin-polarised, 7 steps): 1.9 min on 16 vCPUs (AMD EPYC).", "r²SCAN single point with band energies (42 atoms, 5×5×5 k-mesh, bands at 34 k-points, spin-polarised): 88 s on 16 vCPUs (AMD EPYC).", "Together these used 1.7 vCPU-hours."]}}